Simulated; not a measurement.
{"step": "COOH* → CO* + OH*", "face": "CoSi₂(111)", "about": "Part of a network of reactions for the thermal atomic layer deposition of CoSi2 on itself. The slab was cut from the crystal at rev-vdW-DF2's lattice (a = 5.349 Å), and is 10.7 Å thick, with its lowest 50% of atoms held and Si outermost. In rev-vdW-DF2 it had the lowest surface energy of 18 endings of 9 low-index faces that aren't polar, each in its smallest cell, at chemical potentials midway between those of the film's equilibria with its two neighbouring solids. In rev-vdW-DF2's tests of this slab with Cl, CO and an adatom, a finer k-mesh than the energies' moved an energy of adsorption by up to 0.02 eV (1.6%), a wider cell (where the site was the same) by 0.01 eV (1.2%), and more held layers by 0.09 eV (7.5%), where the percentages are of those energies' mean size.", "method": "Plane-wave PAW DFT in our DFT code. rev-vdW-DF2 made the structures and vibrations, from starts that learned potentials proposed, and r²SCAN+rVV10, optB88-vdW and RPBE are single points on those structures. optB88-vdW is close kin to rev-vdW-DF2, so their agreement shows little, and RPBE has no dispersion, so it binds large fragments too weakly. A star marks what is adsorbed. Each fragment is alone in its cell on a clean face, where a film that grows is crowded and rough. Energies are electronic, with no zero-point energy unless they say so. The slab is Co36Si72, with its lowest 54 atoms held, in a cell of 1.12 nm² by 27.5 Å, with a dipole correction. Its k-mesh is 2×2 shifted for structures and 3×3 shifted for energies, which are extrapolated from a Gaussian smearing of 0.2 eV. Each energy had a search for lower electronic states. rev-vdW-DF2's also tested for a magnet, and the other methods have spin only where it found one. Wavenumbers are with the slab held still, so by the reduced mass the stretch of a bond to one of its atoms is too low, by up to about half where that atom is much the lighter. Reactants and products are each at their lowest found, and apart, from runs that aren't among those timed here. Atoms count as bonded within 1.22 times the sum of their covalent radii plus 0.1 Å, and hollows of different stacking aren't told apart.", "search": "The learned potential PET-MAD began 18 scans and 40 guesses with the bonds half made, and refined the lowest, which it also tried at 24 other places. Another learned potential climbed from 32 copies of the lowest tops. DFT tried 4 of the lowest paths, and a lower one may exist. Moves between sites and conformers are taken to be faster than the step. One calculator jumped between all these structures, which is the likely cause of any warning on its trajectory's energy.", "known_errors": ["Against 15 barriers of small molecules on Ru, Rh, Ir and NiAl, derived from measurements (three are those of functionals that match molecular beams, one of them RPBE), the mean absolute error was 0.41 eV (46% of the mean size) in rev-vdW-DF2, 0.50 (55%) in r²SCAN+rVV10, 0.35 (39%) in optB88-vdW and 0.16 (18%) in RPBE. On average rev-vdW-DF2 put the 7 from the gas 0.56 eV (77%) too low, the 5 splittings on the surface 0.29 eV (31%) too low and the 3 recombinations 0.28 eV (22%) too high. In rev-vdW-DF2, 29 differences between them of over 0.2 eV (0.87 on average) were 58% off, and 86% had the right sign. So rev-vdW-DF2 missed our pass mark (0.2 eV and 25%, with differences under 50% off and 85% right in sign). RPBE met it. Trends between faces are barely tested. No measured case had a halogen, a precursor or a large ligand, or was on Mo or a silicide.", "A random 162 steps were searched again on PET-MAD alone, about three times as hard and from another seed. In rev-vdW-DF2 its top was over 0.1 eV lower (about 14% of a typical barrier) in 24, and that much higher in 11. Only 10 of the lower ones were converged saddles that lead to the products, and those were at most 0.5 eV lower.", "As a test of the program alone, VASP made r²SCAN+rVV10 single points on the same structures for 1099 steps of smaller fragments without spin. Its barriers differed from our DFT code's by a mean 0.004 eV (0.6% of their mean size), and by at most 0.03."], "outcome": "The top is a saddle that was converged on DFT's forces, with a negative curvature along its mode. DFT relaxations from its two sides gave the structures before and after it. Those could stop at 0.05 eV/Å, so either may be a shelf and no true minimum.", "top_above_the_reactants_eV": {"rev-vdW-DF2": 0.73, "r²SCAN+rVV10": 0.87, "optB88-vdW": 0.72, "RPBE": 0.72, "range": "0.15 eV, 20% of their mean size (0.15 eV without RPBE)"}, "reaction_energy_eV": {"rev-vdW-DF2": -0.76, "r²SCAN+rVV10": -0.81, "optB88-vdW": -0.84, "RPBE": -0.9, "range": "0.14 eV, 17% of their mean size (0.08 eV without RPBE)", "signs": "agree"}, "rates": {"about": "By transition-state theory, at kT/h over the highest in free energy of the top and the two sides, with no tunnelling, diffusion or count of equivalent paths. Where two fragments meet, a constant is per site, and is to be multiplied by both coverages. The adsorbate's atoms vibrate harmonically on a rigid slab, with imaginary modes and those under 50 cm⁻¹ raised to that, which understates the entropy of what is loosely bound.", "°C": [200, 300, 400], "forward": {"rev-vdW-DF2_zero_point_change_to_the_top_eV": -0.07, "rev-vdW-DF2_prefactor_over_the_top_at_300_°C_per_s": "1.7e+13", "log10_rate_constant_per_s": {"rev-vdW-DF2": [6.1, 7.4, 8.3], "r²SCAN+rVV10": [4.6, 6.1, 7.2], "optB88-vdW": [6.2, 7.5, 8.4], "RPBE": [6.2, 7.5, 8.4], "range": [1.6, 1.4, 1.2], "range_without_RPBE": [1.6, 1.4, 1.2]}}, "backward": {"rev-vdW-DF2_zero_point_change_to_the_top_eV": 0.02, "rev-vdW-DF2_prefactor_over_the_top_at_300_°C_per_s": "4.6e+11", "log10_rate_constant_per_s": {"rev-vdW-DF2": [-4.4, -1.6, 0.3], "r²SCAN+rVV10": [-6.4, -3.3, -1.1], "optB88-vdW": [-5.1, -2.2, -0.2], "RPBE": [-5.8, -2.8, -0.7], "range": [2.0, 1.7, 1.4], "range_without_RPBE": [2.0, 1.7, 1.4]}}}, "in_rev-vdW-DF2": {"apart": {"COOH*": "O to 1 Si; C to 1 Co and 1 Si", "CO*": "C to 1 Co", "OH*": "O to 1 Si"}, "along_the_path": {"before": {"eV_against_the_top_on_the_structures_mesh": -0.71, "parting_C2–O3_Å": 1.33, "bonded": "O to 1 Si; C to 1 Co and 1 Si"}, "top": {"eV_against_the_top_on_the_structures_mesh": 0.0, "parting_C2–O3_Å": 1.48, "bonded": "C to 1 Co; O to 1 Si"}, "after": {"eV_against_the_top_on_the_structures_mesh": -1.51, "parting_C2–O3_Å": 2.83, "bonded": "C to 1 Co; O to 1 Si"}}, "at_the_top": {"bonds_to_the_slab_Å": {"C2–Co(s)": [1.88], "O3–Si(s)": [2.07]}, "own_bonds_Å": {"O1–C2": 1.23, "C2–O3": 1.48, "O3–H4": 0.99}, "bader_charge_e": -0.65, "bader_charges_e": {"O1": -1.15, "C2": 1.03, "O3": -1.1, "H4": 0.58}, "work_function_eV": {"clean": 5.15, "with_it": 4.83}, "d_band_centre_of_the_bonded_atoms_when_clean_eV": -1.26, "largest_move_of_a_slab_atom_Å": 0.17, "wavenumbers_cm-1": "166i 62 104 258 274 475 514 606 766 1092 1565 3465", "structure_Å": "O1 0.00 0.00 2.13; C2 0.20 -0.92 1.34; O3 1.05 -2.01 1.87; H4 1.51 -1.71 2.69; Co(s) -0.07 -1.12 -0.51; Si(s) 1.87 -2.30 0.00"}}, "run_times": ["a search for a fragment's poses with the learned potential PET-MAD (112 atoms): 907 s on 16 vCPUs (AMD EPYC).", "a search for a step's saddles with the learned potential PET-MAD (112 atoms): 2,108 s on 16 vCPUs (AMD EPYC).", "rev-vdW-DF2 search for a saddle and its ends in our DFT code, with the learned potential PET-MAD choosing the steps, 2 runs (112 atoms): 709 to 1,223 s each on 16 vCPUs (AMD EPYC).", "rev-vdW-DF2 relaxation of a slab in our DFT code (108 atoms): 32 s on 16 vCPUs (AMD EPYC).", "rev-vdW-DF2 single point on a slab in our DFT code, with a search for lower electronic states, 3 runs (108 to 112 atoms): 19 to 415 s each on 16 vCPUs (AMD EPYC).", "r²SCAN+rVV10 single point on a slab in our DFT code, with a search for lower electronic states, 2 runs (108 to 112 atoms): 115 to 254 s each on 16 vCPUs (AMD EPYC).", "optB88-vdW single point on a slab in our DFT code, with a search for lower electronic states, 2 runs (108 to 112 atoms): 45 to 92 s each on 16 vCPUs (AMD EPYC).", "RPBE single point on a slab in our DFT code, with a search for lower electronic states, 2 runs (108 to 112 atoms): 34 to 73 s each on 16 vCPUs (AMD EPYC).", "searches for saddles and their ends with a learned potential, and not DFT (112 atoms): 19 s on one shared H100.", "rev-vdW-DF2 force constants of an adsorbate by finite differences in our DFT code (112 atoms): 471 s on 16 vCPUs (Intel Xeon)."]}